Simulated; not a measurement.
{"material": "amorphous Hf₅₇La₄₃ oxynitride with 32% N", "family": "amorphous high-κ oxides", "design": {"base": "Hf", "second": "La", "second_percent": 43, "third": null, "third_percent": 0, "fourth": null, "fourth_percent": 0, "nitrogen": 32}, "nominal_atomic_percent": {"Hf": 22.45, "La": 16.94, "N": 19.4, "O": 41.22}, "method": "One cell of this glass, which learned potentials quenched from the melt and DFT then relaxed. One cell's values scatter about the glass's. Springs kept the hot anions from pairing. So fast a quench leaves more disorder than a real glass has, and the composition may really crystallise or unmix. VASP then calculated the cells in r²SCAN+rVV10 at one k-point, without spin. A cell counts as relaxed if no force is over 0.15 eV/Å. A learned potential proposes how the ions follow a strain or a field, and directions in which it slides are pinned. That can leave one cell's modulus a fifth too high. The moduli are Voigt's averages, an upper bound. Neighbours are counted within 1.32 times the cation's usual distance to its three nearest anions, and their means are over the cations. The mean bond length averages each kind of bond's median. The formation energy is from the elements' crystals and molecules, whose runs had their own cutoff and k-meshes, with no correction. The electrons' responses are plain r²SCAN's. The spectrum is of independent electrons on a finer mesh, with the empty bands raised by HSE06's shift. Tauc's line is fitted where α is 30,000 to 200,000 per cm, and no gap is given where it ends well below the cells' lowest transitions. The index is at 633 nm, from ε∞ in a finite field, with that spectrum's dispersion.", "check_against_measurements": {"summary": "Against measurements on dense films and bulk glasses of oxides and oxynitrides, this method's mean error, and its root-mean-square error in a change, were: density 1% low and 5% (45 cases); Young's modulus 18% low and 21% (29 cases); index 1% high and 3% (34 cases); dielectric constant κ 3% low and 37% (76 cases); Tauc gap 13% low and 23% (31 cases, and 1 with no value). Over amorphous materials of all sorts, they were 1% high and 2% for 50 bond lengths, and 1% high and 13% for 53 coordination numbers. No formation energy or thermal conductivity was compared.", "properties": {"density": {"bar": "met", "least_change_taken_as_resolved": "12%"}, "Young's modulus": {"bar": "missed, with an error in a change of 21% (23% among films), against a bar of 11% and 64% for predicting no change", "least_change_taken_as_resolved": "26%"}, "refractive index": {"bar": "missed, with an error in a change of 4.1% among films, against a bar of 3.5% and 19% for predicting no change", "least_change_taken_as_resolved": "7%"}, "dielectric constant κ": {"bar": "missed, with an error in a change of 37% (45% among films), against a bar of 15% and 90% for predicting no change", "least_change_taken_as_resolved": "57%"}, "Tauc gap": {"bar": "missed, with an error in a change of 23%, against a bar of 9% and 39% for predicting no change", "least_change_taken_as_resolved": "26%"}, "mean bond length": {"bar": "missed, with an error in a change of 2.7% among films, against a bar of 2% and 22% for predicting no change", "least_change_taken_as_resolved": "4%"}, "mean coordination number": {"bar": "missed, with an error in a change of 13% (15% among films), against a bar of 10% and 69% for predicting no change", "least_change_taken_as_resolved": "17%"}}}, "known_limit": "In the comparison with measurements, five of nine films with much La or Zr had a calculated κ of 1.6 to 1.8 times the measured one, though two of LaLuO₃ had a third too little. So a rise in κ that comes from adding either may not be real.", "atoms_in_the_cell": {"Hf": 22, "La": 17, "N": 19, "O": 41}, "density_g_per_cm3": 8.055, "youngs_modulus_gpa": 124.708, "mean_coordination": 6.128, "mean_bond_length_angstrom": 2.309, "formation_energy_ev_per_atom": -3.047, "static_dielectric_constant": 23.724, "refractive_index": 2.305, "tauc_gap_ev": 3.421, "bulk_modulus_gpa": 113.47, "shear_modulus_gpa": 47.352, "electronic_dielectric_constant": 5.024, "hse06_gap_between_levels_at_gamma_ev": 3.439, "failures": [], "structure_from_the_learned_potential": {"cubic_cell_side_angstrom": 11.43, "positions_angstrom": {"Hf": [[7.729, 9.268, 7.907], [5.063, 7.941, 0.7], [0.119, 3.001, 3.516], [0.153, 11.407, 8.089], [4.039, 2.567, 4.63], [9.063, 0.925, 10.122], [5.914, 4.968, 1.665], [7.571, 7.589, 10.513], [8.593, 7.502, 5.034], [5.753, 7.293, 4.007], [1.596, 7.954, 7.982], [1.621, 0.578, 5.078], [6.184, 10.922, 9.964], [9.617, 3.109, 0.919], [4.949, 2.464, 10.103], [10.101, 1.26, 5.824], [7.871, 6.108, 7.646], [3.062, 8.515, 5.146], [4.063, 11.106, 7.463], [2.893, 5.81, 3.165], [2.913, 11.385, 10.661], [4.552, 8.239, 8.733]], "La": [[11.353, 9.126, 4.347], [9.081, 6.185, 2.015], [6.94, 1.905, 7.483], [2.457, 2.621, 7.959], [6.873, 10.476, 4.877], [6.614, 1.558, 1.378], [8.281, 9.84, 1.569], [4.854, 5.114, 6.862], [0.264, 5.288, 5.982], [10.525, 5.083, 9.622], [8.03, 3.95, 4.894], [2.657, 5.51, 10.153], [10.641, 8.88, 10.184], [0.089, 0.169, 1.22], [1.63, 8.132, 1.047], [3.965, 10.87, 2.833], [2.853, 2.778, 1.501]], "N": [[3.243, 9.088, 7.236], [3.598, 0.813, 5.806], [4.885, 9.129, 4.464], [2.068, 2.071, 3.761], [6.612, 6.326, 0.306], [0.886, 7.128, 9.806], [8.675, 9.178, 6.088], [6.468, 9.266, 11.399], [9.116, 0.941, 0.801], [6.125, 10.466, 7.609], [8.308, 10.23, 9.608], [2.053, 10.166, 4.311], [4.724, 1.312, 8.474], [6.486, 7.593, 8.514], [4.756, 6.684, 2.319], [7.004, 1.454, 10.044], [7.26, 4.246, 7.671], [9.085, 6.935, 9.13], [7.556, 8.309, 3.463]], "O": [[8.159, 1.343, 5.382], [4.266, 4.074, 9.033], [2.428, 0.505, 1.168], [9.671, 1.027, 7.855], [1.129, 7.486, 6.119], [7.651, 3.672, 1.337], [5.833, 3.157, 5.487], [10.462, 3.225, 5.386], [4.131, 4.177, 3.14], [7.065, 5.436, 3.32], [0.723, 1.574, 6.782], [9.097, 7.963, 0.394], [11.207, 10.92, 6.019], [11.009, 9.476, 1.974], [10.234, 7.052, 3.961], [4.873, 0.528, 11.348], [9.323, 5.82, 6.208], [6.677, 11.061, 2.692], [6.814, 6.584, 5.767], [3.947, 6.551, 4.98], [5.011, 3.475, 0.537], [3.164, 3.813, 6.068], [0.178, 2.597, 1.509], [4.233, 10.091, 9.614], [2.32, 5.66, 1.205], [0.986, 4.556, 8.234], [10.221, 5.033, 0.421], [1.446, 10.016, 11.09], [3.624, 9.227, 1.271], [0.221, 9.416, 8.174], [2.141, 0.164, 8.644], [10.957, 0.029, 10.04], [2.888, 2.127, 10.494], [9.758, 2.859, 10.308], [3.353, 6.657, 8.17], [3.953, 7.455, 10.556], [11.018, 1.007, 3.944], [1.175, 4.749, 3.879], [4.757, 1.653, 2.905], [9.738, 3.888, 2.932], [1.959, 7.627, 3.412]]}}, "structure_relaxed_by_dft": {"cubic_cell_side_angstrom": 11.413, "positions_angstrom": {"Hf": [[7.769, 9.239, 7.901], [5.053, 7.942, 0.726], [0.126, 2.969, 3.522], [0.172, 11.37, 8.092], [4.049, 2.59, 4.614], [9.075, 0.95, 10.1], [5.895, 4.965, 1.674], [7.548, 7.597, 10.5], [8.575, 7.457, 5.031], [5.727, 7.269, 4.026], [1.58, 7.929, 7.963], [1.641, 0.554, 5.073], [6.192, 10.905, 9.921], [9.62, 3.109, 0.929], [4.952, 2.488, 10.068], [10.108, 1.226, 5.821], [7.819, 6.083, 7.649], [3.05, 8.515, 5.13], [4.07, 11.094, 7.436], [2.861, 5.806, 3.171], [2.925, 11.372, 10.644], [4.533, 8.233, 8.729]], "La": [[11.333, 9.096, 4.321], [9.055, 6.178, 2.001], [6.939, 1.92, 7.449], [2.435, 2.625, 7.947], [6.873, 10.447, 4.872], [6.61, 1.564, 1.343], [8.268, 9.812, 1.583], [4.828, 5.107, 6.874], [0.252, 5.27, 5.952], [10.48, 5.082, 9.587], [8.047, 3.913, 4.826], [2.644, 5.505, 10.156], [10.623, 8.858, 10.192], [0.112, 0.166, 1.219], [1.639, 8.144, 1.042], [3.972, 10.897, 2.83], [2.845, 2.796, 1.484]], "N": [[3.218, 9.089, 7.223], [3.619, 0.8, 5.759], [4.879, 9.124, 4.478], [2.067, 2.056, 3.756], [6.609, 6.333, 0.332], [0.875, 7.111, 9.795], [8.691, 9.14, 6.07], [6.459, 9.262, 11.394], [9.107, 0.972, 0.805], [6.139, 10.428, 7.612], [8.311, 10.177, 9.631], [2.056, 10.144, 4.246], [4.728, 1.345, 8.424], [6.451, 7.578, 8.503], [4.729, 6.673, 2.326], [7.007, 1.436, 10.034], [7.195, 4.234, 7.799], [9.057, 6.973, 9.074], [7.532, 8.3, 3.471]], "O": [[8.163, 1.344, 5.358], [4.204, 4.083, 9.01], [2.428, 0.519, 1.159], [9.652, 0.982, 7.846], [1.098, 7.482, 6.098], [7.645, 3.68, 1.371], [5.838, 3.17, 5.484], [10.455, 3.19, 5.386], [4.109, 4.176, 3.139], [7.054, 5.455, 3.33], [0.714, 1.556, 6.769], [9.079, 7.923, 0.391], [11.229, 10.875, 6.015], [10.96, 9.445, 1.946], [10.217, 7.004, 3.967], [4.867, 0.552, 11.303], [9.269, 5.745, 6.199], [6.678, 11.065, 2.684], [6.781, 6.562, 5.776], [3.915, 6.55, 4.97], [5.002, 3.509, 0.507], [3.152, 3.812, 6.051], [0.19, 2.604, 1.506], [4.229, 10.097, 9.59], [2.315, 5.616, 1.207], [0.944, 4.545, 8.198], [10.204, 5.028, 0.417], [1.45, 10.007, 11.078], [3.629, 9.256, 1.258], [0.223, 9.391, 8.171], [2.155, 0.169, 8.627], [10.952, 0.026, 10.037], [2.891, 2.13, 10.458], [9.776, 2.862, 10.285], [3.344, 6.658, 8.166], [3.941, 7.462, 10.562], [11.011, 0.969, 3.934], [1.176, 4.717, 3.874], [4.773, 1.687, 2.883], [9.722, 3.863, 2.942], [1.924, 7.607, 3.406]]}}, "run_times": ["melt and quench on the learned potential PET-MAD-S 1.6 (with VASP's single points, to correct its pressure), 6 runs (99 atoms): 6,648 to 7,820 s each on 4 vCPUs (AMD EPYC).", "r²SCAN+rVV10 relaxation in VASP, 6 runs (99 atoms): 645 to 7,101 s each on 16 vCPUs (AMD EPYC, Intel Xeon).", "r²SCAN response to a field in VASP, 4 runs (99 atoms): 2,112 to 5,025 s each on 16 vCPUs (AMD EPYC, Intel Xeon).", "r²SCAN+rVV10 force constants in VASP, 4 runs (99 atoms): 827 to 1,543 s each on 16 vCPUs (AMD EPYC, Intel Xeon).", "r²SCAN+rVV10 elastic constants in VASP, 6 runs (99 atoms): 2,267 to 5,854 s each on 16 vCPUs (AMD EPYC).", "HSE06 levels in VASP, 4 runs (99 atoms): 374 to 552 s each on 16 vCPUs (AMD EPYC, Intel Xeon).", "r²SCAN optical spectrum in VASP, 4 runs (99 atoms): 965 to 1,878 s each on 16 vCPUs (AMD EPYC, Intel Xeon)."]}